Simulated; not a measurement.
{"formula": "MnFeCuGe2", "space_group": "Pmma", "property": "Bader charges", "method": {"name": "r²SCAN, with Bader's analysis of the density", "program": "our DFT code", "known_error": "In our tests on over 100 crystals, our DFT code's and VASP's mean charges of an element differed by 0.01 e in the median, and by about 0.3 e at most, in perchlorates, where our DFT code's match a calculation with all the electrons."}, "notes": ["A Bader charge is not an oxidation state: in a salt it's usually smaller, and in an alloy it also counts how the atoms share the space.", "Our own script averages the atoms' charges, and gives any maximum of the density on a bond between two like atoms of a non-metal or metalloid to those atoms.", "Electrons between the atoms, as in an electride, count as an atom's unless the density has a maximum there.", "The remaining notes are on the crystal's structure and ground state.", "r²SCAN puts the magnetic metals Cr, Fe and Co too low in energy beside many of their compounds, so one that has been made can seem unstable, most of all where that element is among its competing phases.", "r²SCAN can give a metal moments that are too large, or that the real one lacks, and can choose the wrong order."], "structure": {"cell": {"a": 5.078, "b": 4.032, "c": 6.786}, "sites": [["Mn", "2a", 0, 0, 0], ["Fe", "2e", 0.25, 0, 0.3333], ["Cu", "2d", 0, 0.5, 0.5], ["Ge", "2e", 0.25, 0, 0.6843], ["Ge", "2f", 0.25, 0.5, 0.1303]], "relaxed_in": "r²SCAN", "starting_structure": "a calculated one, made by putting other elements into a structure from the Materials Project or the Crystallography Open Database and relaxing it with the learned potential PET-OMat"}, "values": {"mean_charges_e": {"Mn": 0.43, "Fe": 0.18, "Cu": 0.0, "Ge": -0.3}, "mean_basin_volumes_Å3": {"Mn": 11.1, "Fe": 11.2, "Cu": 12.5, "Ge": 17.3}}, "ground_state": {"method": "r²SCAN", "program": "our DFT code", "energy_above_hull_meV_per_atom": 72, "magnetic_order": "ferromagnetic"}, "run_times": {"this_property": ["Our DFT code, r²SCAN single point with Bader charges (10 atoms, 672 k-points, spin-polarised): 56 s on 16 vCPUs (AMD EPYC)."]}}